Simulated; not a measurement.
{"formula": "Fe3Rh4Al", "space_group": "Pmmm", "property": "optical response and colour of a metal", "method": {"name": "r²SCAN", "program": "dft", "known_error": "In our tests on 21 metals, its reflectance near 633 nm missed the measured one by 4 percentage points in the median, but by 19 to 28 in copper, TiN and AuAl₂, and in an earlier test by 38 in VN."}, "notes": ["The spectrum is that of independent particles, without local fields or spin–orbit coupling. The free electrons' damping isn't calculated, but taken as 0.1 eV. The transitions between bands are smeared by 0.1 eV, and their lifetimes, which would smooth peaks and dips, are left out.", "A reflectance is a flat surface's at normal incidence, and the colour is that of its mirror reflection in daylight. They and ε are means over polarisations. The film is free-standing and has that mean ε, and the sunlight is AM1.5G. The sphere is far smaller than the wavelength, and a value for a range is a mean over photon energy.", "These are the figures of the magnetic order that is given, and can change much with that order. The plasma energy and colour can be far off if the moments are false.", "The lowest plasmon is taken as the first energy at which ε₁ rises through zero with an ε₂ under 2, or under 5 if that zero is sharp. The strongest peak of energy loss can lie far higher. Over 8 eV ε₁ often grazes zero, so the plasmon can be many eV wide, and another zero could have counted. Its energy hasn't been tested against measurement.", "The remaining notes are on the crystal's structure and ground state.", "r²SCAN puts the magnetic metals Cr, Fe and Co too low in energy beside many of their compounds, so one that has been made can seem unstable, most of all where that element is among its competing phases.", "r²SCAN can give a metal moments that are too large, or that the real one lacks, and can choose the wrong order."], "caution": "The crystal's structure or ground state is in some doubt; see the notes after the results.", "structure": {"cell": {"a": 2.971, "b": 4.23, "c": 8.492}, "sites": [["Fe", "1a", 0, 0, 0], ["Fe", "2r", 0, 0.5, 0.2491], ["Rh", "1f", 0.5, 0.5, 0], ["Rh", "1h", 0.5, 0.5, 0.5], ["Rh", "2s", 0.5, 0, 0.252], ["Al", "1c", 0, 0, 0.5]], "relaxed_in": "r²SCAN", "starting_structure": "a calculated one from the Alexandria database"}, "values": {"unscreened_plasma_energy_of_free_electrons_eV": 4.48, "least_unscreened_plasma_energy_over_polarisations_eV": 3.89, "polarisation_of_plasmon_and_onset": "along a", "lowest_plasmon_eV": 15.14, "interband_onset_eV": null, "reflectance_percent": {"450 nm": 56, "550 nm": 55, "633 nm": 56, "650 nm": 57}, "permittivity_at_633_nm": {"ε1": 4.3, "ε2": 28}, "interband_ε2": {"0.5 eV": 36, "0.75 eV": 21, "1 eV": 21, "1.25 eV": 24, "1.5 eV": 26, "2 eV": 27, "3 eV": 23, "5 eV": 6.5}, "colour_CIELAB": {"L*": 79, "a*": 1, "b*": 0, "C*": 1}, "sunlight_absorbed_by_an_opaque_piece_percent": 43, "daylight_through_a_10_nm_film_percent": 17, "width_of_hyperbolic_range_eV": 0.0, "absorption_of_a_small_sphere_in_water_um2_per_um3": {"400 to 700 nm": 10, "700 to 1350 nm": 4.3}, "mean_interband_ε2_from_800_to_2500_nm": 24}, "ground_state": {"method": "r²SCAN", "program": "dft", "energy_above_hull_meV_per_atom": 14, "magnetic_order": "ferromagnetic"}, "notes_on_the_results": {"notes": ["The free electrons' plasma energy is 4.48 eV (4.9 along a, 4.6 along b and 3.9 along c). The plasmon is given for light polarised along a, where the crystal conducts best. That polarisation's ε₁ first rises through zero at 0.86 eV, but with an ε₂ of 28 that is too damped to count as a plasmon. The lowest zero that is sharp, or has little loss, is the plasmon at 15.14 eV.", "Up to 8 eV, the mean ε₂ of the transitions between bands has a local peak of 30 at 1.8 eV. For light polarised along a, the ε₂ of the transitions between bands is already over 1 at 0.3 eV, the lowest energy that is looked at, so no onset is given. A clear window, in which it stays under 1 just above the plasmon, is looked for only where the plasmon lies under 5 eV.", "At 633 nm, depending on the polarisation, it reflects 53% along a, 59% along b and 58% along c, a contrast of 6 points.", "The absorption of a small sphere of it in water has no strong, clear peak between 0.5 and 5 eV, but rises to 81 μm² per μm³ by 5 eV. The sphere's plasmon needs ε₁ near −3.5 and a small ε₂.", "From 2.68 eV to 3.00 eV, ε₁ is negative for one polarisation and positive for another, and that is the widest of several such stretches. But to count as hyperbolic it has to be larger in size than ε₂ in both, and no such range is 0.05 eV wide. Within that stretch it comes nearest at 2.89 eV, where ε is 2.0 + 22i along a, −1.9 + 22i along b and −2.4 + 25i along c.", "The remaining notes are on the crystal's structure and ground state.", "The ground state leaves out spin–orbit coupling, which is strong on Rh, and can change or remove the moments, and with them the order and any gap."]}, "run_times": {"this_property": ["r²SCAN single point with independent-particle optics (8 atoms, 840 k-points, 420-point k-mesh for the optics, 137 bands, k·p interpolation between the k-points, spin-polarised): 97 s on 16 vCPUs (AMD EPYC)."]}}